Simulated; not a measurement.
{"material": "amorphous Al₀.₆Zr₀.₄O₁.₇ on Si", "family": "amorphous insulators on silicon, germanium and other cubic channels", "design": {"channel": "Si", "host": "Al", "guest": "Zr", "share": 0.4, "nitrogen": 0}, "what": "one periodic stack of amorphous Al₀.₆Zr₀.₄O₁.₇ and Si(001), with two interfaces", "formula": "Al28Zr19O96Si88", "method": "A stack is periodic, with two abrupt interfaces on Si(001), and has no native oxide, interlayer, hydrogen or fixed charge. The insulator has just enough extra anions to take the electrons of the faces' cut bonds. The insulator was melted and quenched between the faces by the learned potential PET-MAD, with every mass set to 25 u, under restraints that keep the channel whole, its back bonds free of anions, the anions apart and the film unpolarised. Then r²SCAN relaxed it for up to about eight steps at one k-point, with the channel's inner planes held, and lined up the two sides by the potentials at their atoms. The insulator's edges are medians over 6 cells of the glass alone, which PET-MAD quenched and r²SCAN relaxed. They are from PBE0 with 1/ε∞ of exact exchange, in one snapshot of PET-MAD's zero-point and 300 K vibrations. The channel's edges are HSE06's at r²SCAN's lattice, with the valence edge raised as spin–orbit coupling raises r²SCAN's. The code is our DFT code, but for the channel's lattice and spin–orbit shift and the glass's ε∞, which are VASP's.", "check_against_measurements": {"summary": "This method failed its check, against internal photoemission from one group on 12 channels and photoemission from seven groups on silicon. Between channels, a change in the insulator's conduction edge over the channel's valence edge was 0.68 eV off (root mean square), where 0.5 was allowed and predicting no change gives 0.70. A change of insulator was 0.69 eV off for electrons, against 0.64, and 0.87 for holes, against 0.92. Without silica, both were about twice as far off as predicting no change. Against internal photoemission, the conduction edges of insulators other than silica lay 0.5 eV too low on silicon, on average, and 0.5 eV too high on germanium. Barriers for holes were 0.7 eV too high on average, and Al₂O₃'s and HfO₂'s on silicon 0.9 to 2.3 eV too high. Nine of the alloy channels weren't compared, SiGe among them. The channel's gap, which the barrier for electrons subtracts, is unchecked, as are the density, the permittivity and the bonds.", "properties": {}}, "caveats": ["The potential feels no long-range field, and it sets where the ions near the interface end up, and so the interface's dipole. Melting eight pairs again in r²SCAN moved their mean barriers by up to 0.7 eV, and the standard errors leave that out.", "A stack has a gap if r²SCAN gives it over 0.3 eV at its one k-point. The others are averaged in, and the mean is unsound if they are the majority.", "By our own rule, a cell is partly crystallised if its cations' strongest Bragg peak is over half a perfect crystal's. Glassy ones have 0.15 to 0.4 of it, and some lie between.", "The hybrid's gaps of these glasses can miss those of real films by about 2 eV either way. Silica's is 9.9 eV against a measured 8.9 (Afanas'ev and Stesmans, 2000)."], "why_null": "On silicon, melts by this potential put the conduction edges of Al₂O₃, AlN and ZrO₂ 0.9 to 1.7 eV below those from internal photoemission, so such melts' barriers are left null where the cations are mostly Al or mostly Zr.", "against_photoemission": "This very pair wasn't compared. In the check's Al₂O₃ on Si, the insulator's conduction edge over the channel's valence edge is 1.37 eV below the median of 4 series of measurements (whose values span 0.6 eV), and the barrier for holes is 1.87 eV above the median of 6 series of measurements (whose values span 1.0 eV). This design may miss by another amount.", "this_stack": {"electron_barrier_ev": null, "hole_barrier_ev": null, "r2scan_gap_at_one_k_point_ev": 1.177}, "mean_of_all_stacks": {"electron_barrier_ev": null, "hole_barrier_ev": null, "percent_with_a_gap": 100.0}, "partly_crystallised": false, "strongest_bragg_peak_of_the_cations": 0.205, "mean_atom_of_the_channel_faces": {"bonds_to_insulator_anions": 2.0, "bonds_to_insulator_cations": 0.0, "bonds_along_the_face": 0.0, "share_with_under_four_bonds": 0.0}, "largest_force_left_ev_angstrom": 0.048, "quench_ps": 13.8, "structure_from_learned_potential": {"lattice_angstrom": [[10.88, 0.0, 0.0], [0.0, 10.88, 0.0], [0.0, 0.0, 31.533]], "sites_fractional": [["Si", 0.9789, 0.979, 0.4349], ["Si", 0.2656, 0.2857, 0.4297], ["Si", 0.0117, 0.5278, 0.4275], ["Si", 0.2244, 0.7237, 0.4281], ["Si", 0.5151, 0.0092, 0.4332], ["Si", 0.7209, 0.2185, 0.4344], ["Si", 0.475, 0.4878, 0.4325], ["Si", 0.7745, 0.777, 0.4336], ["Si", 0.1213, 0.3819, 0.3862], ["Si", 0.3724, 0.1271, 0.3919], ["Si", 0.1196, 0.8751, 0.389], ["Si", 0.3715, 0.6224, 0.3864], ["Si", 0.6201, 0.3714, 0.3918], ["Si", 0.8689, 0.1189, 0.3908], ["Si", 0.6289, 0.8773, 0.3889], ["Si", 0.8715, 0.6351, 0.3867], ["Si", 0.9965, 0.247, 0.3468], ["Si", 0.2496, 0.0007, 0.3472], ["Si", 0.9993, 0.7535, 0.3438], ["Si", 0.2489, 0.5, 0.3429], ["Si", 0.4989, 0.2483, 0.3463], ["Si", 0.7494, 0.0006, 0.3445], ["Si", 0.501, 0.7503, 0.3461], ["Si", 0.747, 0.498, 0.3471], ["Si", 0.125, 0.125, 0.3019], ["Si", 0.375, 0.375, 0.3019], ["Si", 0.125, 0.625, 0.3019], ["Si", 0.375, 0.875, 0.3019], ["Si", 0.625, 0.125, 0.3019], ["Si", 0.875, 0.375, 0.3019], ["Si", 0.625, 0.625, 0.3019], ["Si", 0.875, 0.875, 0.3019], ["Si", 0.0, 0.0, 0.2588], ["Si", 0.25, 0.25, 0.2588], ["Si", 0.0, 0.5, 0.2588], ["Si", 0.25, 0.75, 0.2588], ["Si", 0.5, 0.0, 0.2588], ["Si", 0.75, 0.25, 0.2588], ["Si", 0.5, 0.5, 0.2588], ["Si", 0.75, 0.75, 0.2588], ["Si", 0.125, 0.375, 0.2156], ["Si", 0.375, 0.125, 0.2156], ["Si", 0.125, 0.875, 0.2156], ["Si", 0.375, 0.625, 0.2156], ["Si", 0.625, 0.375, 0.2156], ["Si", 0.875, 0.125, 0.2156], ["Si", 0.625, 0.875, 0.2156], ["Si", 0.875, 0.625, 0.2156], ["Si", 0.0, 0.25, 0.1725], ["Si", 0.25, 0.0, 0.1725], ["Si", 0.0, 0.75, 0.1725], ["Si", 0.25, 0.5, 0.1725], ["Si", 0.5, 0.25, 0.1725], ["Si", 0.75, 0.0, 0.1725], ["Si", 0.5, 0.75, 0.1725], ["Si", 0.75, 0.5, 0.1725], ["Si", 0.125, 0.125, 0.1294], ["Si", 0.375, 0.375, 0.1294], ["Si", 0.125, 0.625, 0.1294], ["Si", 0.375, 0.875, 0.1294], ["Si", 0.625, 0.125, 0.1294], ["Si", 0.875, 0.375, 0.1294], ["Si", 0.625, 0.625, 0.1294], ["Si", 0.875, 0.875, 0.1294], ["Si", 0.0001, 0.0024, 0.0865], ["Si", 0.2539, 0.2496, 0.0865], ["Si", 0.0026, 0.4987, 0.0851], ["Si", 0.2523, 0.75, 0.0848], ["Si", 0.5029, 0.9976, 0.0836], ["Si", 0.7534, 0.2479, 0.084], ["Si", 0.5036, 0.4976, 0.0868], ["Si", 0.7485, 0.7512, 0.0866], ["Si", 0.1361, 0.3775, 0.0423], ["Si", 0.3779, 0.1279, 0.0418], ["Si", 0.1317, 0.8861, 0.0438], ["Si", 0.3828, 0.6219, 0.043], ["Si", 0.6309, 0.3795, 0.0418], ["Si", 0.8801, 0.1223, 0.0396], ["Si", 0.632, 0.8721, 0.0392], ["Si", 0.8782, 0.6311, 0.0444], ["Si", 0.0286, 0.2369, 0.0005], ["Si", 0.2321, 0.0298, 0.9972], ["Si", 0.9961, 0.7689, 0.004], ["Si", 0.2872, 0.4768, 0.9984], ["Si", 0.4916, 0.2669, 0.9998], ["Si", 0.7854, 0.9674, 0.9953], ["Si", 0.5193, 0.7268, 0.9982], ["Si", 0.7361, 0.5309, 0.0002], ["O", 0.4916, 0.1155, 0.7823], ["Al", 0.0214, 0.2909, 0.5786], ["Zr", 0.7887, 0.8771, 0.6857], ["Zr", 0.6144, 0.0222, 0.525], ["O", 0.5645, 0.1242, 0.8637], ["O", 0.3749, 0.4877, 0.7205], ["O", 0.0517, 0.5501, 0.9004], ["Al", 0.3562, 0.9072, 0.5996], ["Al", 0.837, 0.4007, 0.5002], ["O", 0.791, 0.5223, 0.8633], ["O", 0.3048, 0.0704, 0.8298], ["O", 0.4841, 0.8701, 0.8076], ["O", 0.1305, 0.635, 0.5463], ["O", 0.4516, 0.8263, 0.6371], ["Al", 0.4601, 0.0297, 0.8373], ["Zr", 0.1211, 0.6884, 0.7575], ["Al", 0.9688, 0.1394, 0.6728], ["O", 0.1169, 0.0269, 0.8807], ["O", 0.4443, 0.7708, 0.9576], ["Al", 0.3328, 0.8873, 0.5053], ["O", 0.1666, 0.0229, 0.7504], ["O", 0.1882, 0.2444, 0.4698], ["Zr", 0.6499, 0.5424, 0.907], ["O", 0.1146, 0.5915, 0.6983], ["O", 0.0599, 0.3395, 0.7302], ["O", 0.2166, 0.7786, 0.8058], ["O", 0.8858, 0.8678, 0.4557], ["O", 0.0326, 0.1899, 0.8025], ["Zr", 0.2147, 0.4247, 0.7003], ["Al", 0.56, 0.8184, 0.8571], ["O", 0.7827, 0.2893, 0.8944], ["Zr", 0.3461, 0.4686, 0.8039], ["O", 0.701, 0.7371, 0.4754], ["Al", 0.0226, 0.6984, 0.67], ["O", 0.5157, 0.3824, 0.7837], ["Zr", 0.5547, 0.5404, 0.7413], ["Al", 0.3576, 0.4156, 0.9114], ["O", 0.8621, 0.6899, 0.6822], ["O", 0.0372, 0.6899, 0.6156], ["O", 0.2909, 0.7841, 0.4675], ["O", 0.9331, 0.402, 0.7982], ["O", 0.5228, 0.9201, 0.5689], ["O", 0.9708, 0.9459, 0.8061], ["O", 0.8803, 0.7093, 0.5404], ["Al", 0.3731, 0.7833, 0.772], ["O", 0.6601, 0.2348, 0.7234], ["O", 0.9788, 0.3202, 0.9619], ["Al", 0.851, 0.9121, 0.8438], ["O", 0.5967, 0.6669, 0.5613], ["O", 0.6246, 0.1056, 0.4533], ["O", 0.7242, 0.2668, 0.6143], ["Zr", 0.1184, 0.0382, 0.5976], ["Zr", 0.978, 0.575, 0.5657], ["Al", 0.1502, 0.77, 0.5783], ["Al", 0.5968, 0.24, 0.7762], ["O", 0.5749, 0.6817, 0.8812], ["O", 0.2411, 0.2917, 0.8026], ["Zr", 0.6687, 0.1478, 0.9126], ["O", 0.8913, 0.8633, 0.9845], ["O", 0.2258, 0.7716, 0.9024], ["Al", 0.6483, 0.5153, 0.5761], ["O", 0.0262, 0.2966, 0.8744], ["O", 0.0259, 0.0412, 0.478], ["O", 0.613, 0.5747, 0.6848], ["Al", 0.1883, 0.93, 0.7005], ["O", 0.5194, 0.4277, 0.9103], ["O", 0.6634, 0.6598, 0.7801], ["O", 0.8608, 0.2844, 0.6779], ["O", 0.2625, 0.0234, 0.5135], ["O", 0.0465, 0.8336, 0.7012], ["O", 0.7247, 0.4979, 0.5256], ["Zr", 0.8555, 0.3061, 0.744], ["O", 0.7749, 0.2715, 0.4779], ["O", 0.9888, 0.1727, 0.6163], ["O", 0.7508, 0.8861, 0.7441], ["O", 0.7513, 0.2329, 0.7963], ["O", 0.2362, 0.3302, 0.646], ["O", 0.127, 0.1324, 0.984], ["Al", 0.5706, 0.2702, 0.5927], ["O", 0.5091, 0.8076, 0.7336], ["O", 0.7911, 0.4954, 0.9528], ["O", 0.9481, 0.8109, 0.8716], ["O", 0.0416, 0.8988, 0.5598], ["Al", 0.8407, 0.3718, 0.6307], ["O", 0.3214, 0.4888, 0.8627], ["O", 0.819, 0.0578, 0.8674], ["Zr", 0.1114, 0.8619, 0.8559], ["O", 0.6241, 0.6232, 0.9789], ["O", 0.3519, 0.0058, 0.6953], ["O", 0.309, 0.2506, 0.7185], ["Al", 0.5738, 0.7916, 0.5987], ["O", 0.4808, 0.946, 0.4804], ["Al", 0.1575, 0.6389, 0.9276], ["Al", 0.0891, 0.3556, 0.7857], ["Al", 0.3539, 0.8603, 0.9246], ["Al", 0.018, 0.0561, 0.7699], ["O", 0.291, 0.2699, 0.9049], ["Al", 0.6334, 0.8228, 0.7751], ["Zr", 0.6824, 0.1545, 0.6683], ["O", 0.2657, 0.7999, 0.7286], ["O", 0.2663, 0.5241, 0.9478], ["Zr", 0.3284, 0.1768, 0.6578], ["O", 0.6965, 0.7756, 0.6347], ["O", 0.3871, 0.3689, 0.9829], ["O", 0.3736, 0.3817, 0.4445], ["O", 0.7014, 0.8579, 0.8304], ["O", 0.5615, 0.2083, 0.9597], ["O", 0.6164, 0.9806, 0.6785], ["O", 0.2009, 0.8709, 0.6225], ["Al", 0.1492, 0.1229, 0.5011], ["O", 0.4547, 0.9157, 0.8838], ["O", 0.1712, 0.5078, 0.7784], ["Zr", 0.8768, 0.214, 0.8442], ["O", 0.5235, 0.5555, 0.4744], ["O", 0.3073, 0.0678, 0.6044], ["O", 0.1126, 0.1822, 0.5519], ["O", 0.989, 0.4167, 0.6146], ["O", 0.1198, 0.6234, 0.4429], ["O", 0.9545, 0.6717, 0.7822], ["O", 0.1234, 0.0655, 0.6673], ["O", 0.574, 0.1754, 0.5492], ["Zr", 0.8202, 0.5639, 0.8002], ["Al", 0.7342, 0.6293, 0.6562], ["O", 0.9431, 0.3804, 0.5408], ["O", 0.9308, 0.1205, 0.729], ["Zr", 0.3089, 0.1359, 0.7669], ["O", 0.0791, 0.6932, 0.9714], ["O", 0.7675, 0.5184, 0.6164], ["O", 0.3056, 0.8162, 0.5557], ["O", 0.7319, 0.014, 0.9506], ["O", 0.5099, 0.1994, 0.6407], ["Zr", 0.9343, 0.4235, 0.9122], ["Al", 0.6344, 0.6249, 0.5052], ["Zr", 0.1862, 0.1888, 0.8654], ["O", 0.748, 0.4596, 0.7495], ["Al", 0.9043, 0.8637, 0.5296], ["O", 0.7816, 0.9641, 0.5342], ["O", 0.8399, 0.0374, 0.6597], ["O", 0.4187, 0.6296, 0.7843], ["Al", 0.4763, 0.8968, 0.6881], ["O", 0.9262, 0.4859, 0.4661], ["O", 0.5315, 0.4189, 0.5857], ["O", 0.2918, 0.9764, 0.9549]]}, "structure_after_r2scan": {"lattice_angstrom": [[10.88, 0.0, 0.0], [0.0, 10.88, 0.0], [0.0, 0.0, 31.533]], "sites_fractional": [["Si", 0.977, 0.9765, 0.4347], ["Si", 0.2698, 0.2826, 0.4286], ["Si", 0.0111, 0.5285, 0.4285], ["Si", 0.2208, 0.7255, 0.428], ["Si", 0.5098, 0.0117, 0.4337], ["Si", 0.7191, 0.2167, 0.4345], ["Si", 0.4741, 0.4865, 0.4325], ["Si", 0.7714, 0.7763, 0.4343], ["Si", 0.1202, 0.3806, 0.3878], ["Si", 0.373, 0.1272, 0.3902], ["Si", 0.1172, 0.8749, 0.3886], ["Si", 0.3702, 0.623, 0.3875], ["Si", 0.6199, 0.3711, 0.3922], ["Si", 0.867, 0.1175, 0.3913], ["Si", 0.6252, 0.8771, 0.3904], ["Si", 0.8698, 0.634, 0.3876], ["Si", 0.9964, 0.2467, 0.3471], ["Si", 0.2484, 0.9995, 0.3465], ["Si", 0.9972, 0.7521, 0.3438], ["Si", 0.2478, 0.4993, 0.3436], ["Si", 0.5004, 0.2487, 0.3456], ["Si", 0.7474, 0.999, 0.3448], ["Si", 0.4998, 0.7491, 0.3463], ["Si", 0.7468, 0.4973, 0.347], ["Si", 0.125, 0.125, 0.3019], ["Si", 0.375, 0.375, 0.3019], ["Si", 0.125, 0.625, 0.3019], ["Si", 0.375, 0.875, 0.3019], ["Si", 0.625, 0.125, 0.3019], ["Si", 0.875, 0.375, 0.3019], ["Si", 0.625, 0.625, 0.3019], ["Si", 0.875, 0.875, 0.3019], ["Si", 0.0, 0.0, 0.2588], ["Si", 0.25, 0.25, 0.2588], ["Si", 0.0, 0.5, 0.2588], ["Si", 0.25, 0.75, 0.2588], ["Si", 0.5, 0.0, 0.2588], ["Si", 0.75, 0.25, 0.2588], ["Si", 0.5, 0.5, 0.2588], ["Si", 0.75, 0.75, 0.2588], ["Si", 0.125, 0.375, 0.2156], ["Si", 0.375, 0.125, 0.2156], ["Si", 0.125, 0.875, 0.2156], ["Si", 0.375, 0.625, 0.2156], ["Si", 0.625, 0.375, 0.2156], ["Si", 0.875, 0.125, 0.2156], ["Si", 0.625, 0.875, 0.2156], ["Si", 0.875, 0.625, 0.2156], ["Si", 0.0, 0.25, 0.1725], ["Si", 0.25, 0.0, 0.1725], ["Si", 0.0, 0.75, 0.1725], ["Si", 0.25, 0.5, 0.1725], ["Si", 0.5, 0.25, 0.1725], ["Si", 0.75, 0.0, 0.1725], ["Si", 0.5, 0.75, 0.1725], ["Si", 0.75, 0.5, 0.1725], ["Si", 0.125, 0.125, 0.1294], ["Si", 0.375, 0.375, 0.1294], ["Si", 0.125, 0.625, 0.1294], ["Si", 0.375, 0.875, 0.1294], ["Si", 0.625, 0.125, 0.1294], ["Si", 0.875, 0.375, 0.1294], ["Si", 0.625, 0.625, 0.1294], ["Si", 0.875, 0.875, 0.1294], ["Si", 0.0007, 0.0023, 0.0862], ["Si", 0.2542, 0.2485, 0.086], ["Si", 0.0029, 0.4978, 0.0852], ["Si", 0.2519, 0.75, 0.0852], ["Si", 0.5022, 0.9972, 0.0839], ["Si", 0.7535, 0.2472, 0.0843], ["Si", 0.504, 0.4964, 0.087], ["Si", 0.7499, 0.7482, 0.0871], ["Si", 0.1331, 0.3754, 0.0417], ["Si", 0.3778, 0.1255, 0.0407], ["Si", 0.1312, 0.8836, 0.0434], ["Si", 0.3817, 0.6208, 0.0437], ["Si", 0.6303, 0.3773, 0.0418], ["Si", 0.8784, 0.1224, 0.0394], ["Si", 0.6309, 0.8687, 0.041], ["Si", 0.8783, 0.6283, 0.0439], ["Si", 0.0275, 0.2341, 0.9994], ["Si", 0.2304, 0.0265, 0.9968], ["Si", 0.9924, 0.7694, 0.0039], ["Si", 0.2852, 0.4764, 0.9997], ["Si", 0.492, 0.2659, 0.9995], ["Si", 0.7808, 0.9651, 0.9979], ["Si", 0.5212, 0.7226, 0.9996], ["Si", 0.7376, 0.5252, 0.0002], ["O", 0.4826, 0.1033, 0.7851], ["Al", 0.0161, 0.2866, 0.5793], ["Zr", 0.7977, 0.8677, 0.6855], ["Zr", 0.6125, 0.0198, 0.5253], ["O", 0.5546, 0.1206, 0.8635], ["O", 0.372, 0.4688, 0.725], ["O", 0.0473, 0.5407, 0.9004], ["Al", 0.3566, 0.8971, 0.5996], ["Al", 0.8352, 0.3986, 0.5004], ["O", 0.785, 0.5106, 0.8644], ["O", 0.2925, 0.0533, 0.8335], ["O", 0.4757, 0.8595, 0.8075], ["O", 0.1244, 0.6278, 0.5467], ["O", 0.4524, 0.8192, 0.6376], ["Al", 0.4524, 0.0202, 0.8388], ["Zr", 0.1153, 0.6704, 0.7626], ["Al", 0.966, 0.1276, 0.67], ["O", 0.074, 0.05, 0.8735], ["O", 0.4456, 0.7685, 0.9591], ["Al", 0.3257, 0.8851, 0.5079], ["O", 0.1559, 0.0107, 0.7519], ["O", 0.2059, 0.2266, 0.4694], ["Zr", 0.6455, 0.5385, 0.9088], ["O", 0.1127, 0.5861, 0.7013], ["O", 0.0666, 0.3337, 0.7303], ["O", 0.2011, 0.7791, 0.8087], ["O", 0.8852, 0.8649, 0.457], ["O", 0.0089, 0.1943, 0.7934], ["Zr", 0.212, 0.4144, 0.7004], ["Al", 0.5503, 0.8048, 0.856], ["O", 0.7977, 0.2584, 0.8929], ["Zr", 0.3472, 0.4543, 0.8061], ["O", 0.6991, 0.7362, 0.4768], ["Al", 0.0208, 0.6897, 0.6713], ["O", 0.5141, 0.3645, 0.7884], ["Zr", 0.554, 0.5186, 0.7423], ["Al", 0.3582, 0.4046, 0.9169], ["O", 0.8612, 0.6749, 0.6829], ["O", 0.0385, 0.6804, 0.6171], ["O", 0.2805, 0.7934, 0.4676], ["O", 0.9332, 0.4096, 0.7947], ["O", 0.523, 0.9116, 0.5689], ["O", 0.9348, 0.972, 0.8078], ["O", 0.8745, 0.7052, 0.5427], ["Al", 0.3689, 0.7724, 0.771], ["O", 0.6614, 0.2157, 0.7291], ["O", 0.9823, 0.3113, 0.9583], ["Al", 0.839, 0.8935, 0.8441], ["O", 0.595, 0.6598, 0.5626], ["O", 0.6211, 0.1055, 0.4542], ["O", 0.7212, 0.2609, 0.6176], ["Zr", 0.1239, 0.0328, 0.5931], ["Zr", 0.9726, 0.5697, 0.5667], ["Al", 0.1483, 0.7614, 0.579], ["Al", 0.6005, 0.2217, 0.7829], ["O", 0.5612, 0.6695, 0.881], ["O", 0.2338, 0.276, 0.8045], ["Zr", 0.6655, 0.1364, 0.9124], ["O", 0.8882, 0.8646, 0.9844], ["O", 0.2227, 0.7698, 0.9029], ["Al", 0.6456, 0.5071, 0.5763], ["O", 0.0313, 0.2939, 0.8676], ["O", 0.0274, 0.0381, 0.4778], ["O", 0.6129, 0.5585, 0.6864], ["Al", 0.1793, 0.9214, 0.7005], ["O", 0.5195, 0.4209, 0.9117], ["O", 0.6539, 0.6443, 0.779], ["O", 0.8583, 0.2762, 0.6803], ["O", 0.2415, 0.0103, 0.5254], ["O", 0.0308, 0.836, 0.6973], ["O", 0.7206, 0.493, 0.5258], ["Zr", 0.856, 0.286, 0.7488], ["O", 0.7751, 0.2686, 0.4781], ["O", 0.9897, 0.1622, 0.6146], ["O", 0.7476, 0.8671, 0.743], ["O", 0.7585, 0.2086, 0.8019], ["O", 0.2398, 0.32, 0.6471], ["O", 0.1245, 0.1275, 0.9837], ["Al", 0.568, 0.263, 0.5965], ["O", 0.501, 0.7978, 0.7336], ["O", 0.79, 0.4842, 0.9526], ["O", 0.9574, 0.8033, 0.8666], ["O", 0.0367, 0.89, 0.5606], ["Al", 0.8376, 0.3653, 0.6335], ["O", 0.3188, 0.4614, 0.8652], ["O", 0.798, 0.0234, 0.8743], ["Zr", 0.1169, 0.8699, 0.8584], ["O", 0.6258, 0.6198, 0.979], ["O", 0.3474, 0.9929, 0.6978], ["O", 0.3033, 0.236, 0.7206], ["Al", 0.5752, 0.7852, 0.5993], ["O", 0.4667, 0.9556, 0.4818], ["Al", 0.1501, 0.6334, 0.9274], ["Al", 0.0847, 0.3495, 0.7869], ["Al", 0.3543, 0.8539, 0.9261], ["Al", 0.0058, 0.0493, 0.7671], ["O", 0.2902, 0.2574, 0.9121], ["Al", 0.6282, 0.8068, 0.7736], ["Zr", 0.6824, 0.1458, 0.6717], ["O", 0.2508, 0.7886, 0.7309], ["O", 0.2619, 0.5232, 0.9489], ["Zr", 0.3256, 0.1639, 0.6594], ["O", 0.6954, 0.7667, 0.6365], ["O", 0.3867, 0.3705, 0.9821], ["O", 0.3731, 0.381, 0.4451], ["O", 0.6938, 0.8348, 0.8292], ["O", 0.56, 0.2099, 0.9585], ["O", 0.6166, 0.9725, 0.6804], ["O", 0.2012, 0.8643, 0.6218], ["Al", 0.1481, 0.1187, 0.5019], ["O", 0.4519, 0.9064, 0.8841], ["O", 0.1688, 0.4987, 0.7836], ["Zr", 0.896, 0.1593, 0.8479], ["O", 0.5221, 0.5538, 0.4747], ["O", 0.3135, 0.0587, 0.6061], ["O", 0.1109, 0.1868, 0.5511], ["O", 0.9864, 0.4078, 0.6168], ["O", 0.1185, 0.6245, 0.444], ["O", 0.9445, 0.6688, 0.7822], ["O", 0.1245, 0.0592, 0.6666], ["O", 0.5723, 0.1671, 0.5531], ["Zr", 0.8139, 0.5518, 0.8007], ["Al", 0.731, 0.6194, 0.6575], ["O", 0.9356, 0.3779, 0.5428], ["O", 0.9218, 0.1034, 0.725], ["Zr", 0.3027, 0.1212, 0.7676], ["O", 0.0714, 0.6965, 0.9692], ["O", 0.7655, 0.5111, 0.6169], ["O", 0.3077, 0.8021, 0.5565], ["O", 0.715, 0.0089, 0.9549], ["O", 0.5084, 0.1919, 0.6447], ["Zr", 0.9293, 0.4103, 0.9085], ["Al", 0.6321, 0.622, 0.5059], ["Zr", 0.1926, 0.1943, 0.8677], ["O", 0.7374, 0.4387, 0.7538], ["Al", 0.8999, 0.8578, 0.5292], ["O", 0.7787, 0.9602, 0.5345], ["O", 0.835, 0.0291, 0.6566], ["O", 0.408, 0.6194, 0.7865], ["Al", 0.4769, 0.8902, 0.6882], ["O", 0.9283, 0.4853, 0.468], ["O", 0.5301, 0.4116, 0.5886], ["O", 0.2835, 0.973, 0.9527]]}, "definitions": "The barrier for holes is the channel's valence edge less the insulator's, and that for electrons is the insulator's conduction edge less the channel's. By our own rule, the glass's valence edge passes over one filled level for every 20 anions, which in oxides usually puts it 0.2 to 0.7 eV under the highest, and with nitrogen can put it further. Its conduction edge passes over up to as many empty levels that are spread over fewer than ten atoms.", "run_times": ["r²SCAN and HSE06 on the channel's crystal in our DFT code (8 atoms): 26 s on 16 vCPUs (Intel Xeon).", "melt, quench and vibrations of the glass with PET-MAD, 6 runs (108 atoms): 985 to 3,198 s each on 4 vCPUs (AMD EPYC, Intel Xeon).", "r²SCAN relaxation of the glass in our DFT code, 6 runs (108 atoms): 69 to 282 s each on 16 vCPUs (AMD EPYC, Intel Xeon).", "levels of the glass in our DFT code, once with HSE06 and twice with dielectric-dependent PBE0, 6 runs (108 atoms): 236 to 320 s each on 16 vCPUs (AMD EPYC).", "melt and quench of the insulator on the channel with PET-MAD, 10 runs (231 atoms): 804 to 1,503 s each on 16 vCPUs (AMD EPYC, Intel Xeon).", "r²SCAN relaxation of the stack in our DFT code, 10 runs (231 atoms): 102 to 413 s each on 16 vCPUs (AMD EPYC, Intel Xeon)."]}